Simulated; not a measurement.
{"formula": "AgSbSO2F6", "space_group": "P2_1/c", "property": "infrared spectrum", "method": {"name": "r²SCAN, from the harmonic vibrations at Γ and the Born charges", "program": "dft", "known_error": "In our tests of r²SCAN on 200 measured infrared and Raman lines of 41 crystals, half of the frequencies were within 1.6% and nine in ten within 7%, soft ones worst, but no intensity was compared with a measurement."}, "notes": ["By symmetry, the optical modes are 33Ag + 33Bg, seen in Raman spectra alone; and 32Au + 31Bu, seen in infrared spectra alone.", "Only a few kinds of bond are examined in naming a mode's motion, so it may also stretch others.", "The lines are at their harmonic, transverse frequencies. Stability away from Γ wasn't calculated. Intensities are areas, averaged over directions and for a mole of the formula as it's written. A relative one has the largest as 100, and is null where symmetry forbids the line. Brackets give the direction of the field that is absorbed. Only the main shares of the kinetic energy are given.", "The values leave out spin–orbit coupling.", "The remaining notes are on the crystal's structure and ground state.", "r²SCAN puts Cu's and Ag's filled d levels too high, so such a compound's gap is typically 1 to 2 eV too narrow, and can close.", "With spin–orbit coupling a gap in r²SCAN is usually too narrow, so it needn't be nearer the real one than the gap without."], "caution": "The crystal's structure or ground state is in some doubt; see the notes after the results.", "structure": {"cell": {"a": 7.535, "b": 8.099, "c": 13.231, "beta": 123.58}, "sites": [["Ag", "4e", 0.2068, 0.2426, 0.4666], ["Sb", "4e", 0.132, 0.7407, 0.3742], ["S", "4e", 0.5019, 0.575, 0.7259], ["O", "4e", 0.3639, 0.0459, 0.6449], ["O", "4e", 0.4174, 0.0707, 0.1508], ["F", "4e", 0.0789, 0.6925, 0.4958], ["F", "4e", 0.0698, 0.5344, 0.881], ["F", "4e", 0.1588, 0.2008, 0.2479], ["F", "4e", 0.1745, 0.714, 0.7481], ["F", "4e", 0.2005, 0.5146, 0.3747], ["F", "4e", 0.4245, 0.7188, 0.9928]], "relaxed_in": "r²SCAN", "starting_structure": "a calculated one from the Materials Project"}, "values": {"infrared_active_lines": 63, "strongest_line_cm-1": 1313, "its_intensity_km_per_mol": 391, "total_intensity_km_per_mol": 2107, "highest_polar_longitudinal_frequency_cm-1": 1331, "lines": [{"frequency_cm-1": 22, "symmetry": "Ag", "relative_intensity": null, "raman_active": true, "kinetic_energy": "Sb 32%, Ag 32%, F 29%", "motion": "shifts SbF₆ groups"}, {"frequency_cm-1": 26, "symmetry": "Au (∥ b)", "relative_intensity": 0, "raman_active": false, "kinetic_energy": "Ag 32%, F 29%, Sb 27%"}, {"frequency_cm-1": 27, "symmetry": "Bg", "relative_intensity": null, "raman_active": true, "kinetic_energy": "Sb 35%, F 32%", "motion": "shifts SbF₆ groups"}, {"frequency_cm-1": 28, "symmetry": "Ag", "relative_intensity": null, "raman_active": true, "kinetic_energy": "Ag 33%, Sb 28%, F 26%"}, {"frequency_cm-1": 36, "symmetry": "Bg", "relative_intensity": null, "raman_active": true, "kinetic_energy": "Ag 39%, Sb 23%, F 21%"}, {"frequency_cm-1": 44, "symmetry": "Bu (⊥ b)", "relative_intensity": 0, "raman_active": false, "kinetic_energy": "Sb 35%, Ag 34%, F 30%", "motion": "shifts SbF₆ groups"}, {"frequency_cm-1": 44, "symmetry": "Au (∥ b)", "relative_intensity": 0, "raman_active": false, "kinetic_energy": "F 54%, Ag 15%"}, {"frequency_cm-1": 48, "symmetry": "Ag", "relative_intensity": null, "raman_active": true, "kinetic_energy": "S 34%, O 32%, F 18%", "motion": "shifts SO₂ groups"}, {"frequency_cm-1": 49, "symmetry": "Bg", "relative_intensity": null, "raman_active": true, "kinetic_energy": "Ag 37%, Sb 35%, F 27%", "motion": "shifts SbF₆ groups"}, {"frequency_cm-1": 51, "symmetry": "Bg", "relative_intensity": null, "raman_active": true, "kinetic_energy": "Ag 54%, F 33%"}, {"frequency_cm-1": 57, "symmetry": "Au (∥ b)", "relative_intensity": 0, "raman_active": false, "kinetic_energy": "F 75%", "motion": "turns SbF₆ groups"}, {"frequency_cm-1": 58, "symmetry": "Ag", "relative_intensity": null, "raman_active": true, "kinetic_energy": "Sb 40%, F 32%, Ag 18%", "motion": "shifts SbF₆ groups"}, {"frequency_cm-1": 60, "symmetry": "Au (∥ b)", "relative_intensity": 0, "raman_active": false, "kinetic_energy": "S 28%, O 27%, F 22%"}, {"frequency_cm-1": 62, "symmetry": "Bu (⊥ b)", "relative_intensity": 2, "raman_active": false, "kinetic_energy": "F 48%, Ag 38%"}, {"frequency_cm-1": 65, "symmetry": "Ag", "relative_intensity": null, "raman_active": true, "kinetic_energy": "F 70%, Ag 17%", "motion": "turns SbF₆ groups"}, {"frequency_cm-1": 66, "symmetry": "Ag", "relative_intensity": null, "raman_active": true, "kinetic_energy": "F 62%, Ag 17%, O 15%", "motion": "turns SbF₆ groups"}, {"frequency_cm-1": 68, "symmetry": "Au (∥ b)", "relative_intensity": 0, "raman_active": false, "kinetic_energy": "F 29%, Sb 28%, O 17%"}, {"frequency_cm-1": 68, "symmetry": "Bu (⊥ b)", "relative_intensity": 4, "raman_active": false, "kinetic_energy": "F 42%, Ag 33%"}, {"frequency_cm-1": 70, "symmetry": "Ag", "relative_intensity": null, "raman_active": true, "kinetic_energy": "F 57%, O 16%"}, {"frequency_cm-1": 70, "symmetry": "Bg", "relative_intensity": null, "raman_active": true, "kinetic_energy": "F 42%, Ag 28%, Sb 18%"}, {"frequency_cm-1": 71, "symmetry": "Au (∥ b)", "relative_intensity": 2, "raman_active": false, "kinetic_energy": "F 50%, Ag 27%"}, {"frequency_cm-1": 78, "symmetry": "Bu (⊥ b)", "relative_intensity": 2, "raman_active": false, "kinetic_energy": "F 37%, Ag 35%"}, {"frequency_cm-1": 79, "symmetry": "Bg", "relative_intensity": null, "raman_active": true, "kinetic_energy": "F 59%, Ag 30%"}, {"frequency_cm-1": 80, "symmetry": "Au (∥ b)", "relative_intensity": 1, "raman_active": false, "kinetic_energy": "O 24%, F 21%, Sb 20%"}, {"frequency_cm-1": 80, "symmetry": "Ag", "relative_intensity": null, "raman_active": true, "kinetic_energy": "O 34%, F 23%, Ag 19%"}, {"frequency_cm-1": 83, "symmetry": "Bu (⊥ b)", "relative_intensity": 2, "raman_active": false, "kinetic_energy": "F 39%, Ag 27%, O 24%"}, {"frequency_cm-1": 83, "symmetry": "Ag", "relative_intensity": null, "raman_active": true, "kinetic_energy": "O 35%, S 30%, Ag 19%", "motion": "shifts SO₂ groups"}, {"frequency_cm-1": 84, "symmetry": "Au (∥ b)", "relative_intensity": 0, "raman_active": false, "kinetic_energy": "O 41%, Ag 20%, S 19%", "motion": "shifts SO₂ groups"}, {"frequency_cm-1": 85, "symmetry": "Ag", "relative_intensity": null, "raman_active": true, "kinetic_energy": "Ag 52%, O 19%"}, {"frequency_cm-1": 87, "symmetry": "Bg", "relative_intensity": null, "raman_active": true, "kinetic_energy": "O 76%", "motion": "turns SO₂ groups"}, {"frequency_cm-1": 92, "symmetry": "Bu (⊥ b)", "relative_intensity": 0, "raman_active": false, "kinetic_energy": "F 34%, O 31%, S 24%"}, {"frequency_cm-1": 94, "symmetry": "Au (∥ b)", "relative_intensity": 0, "raman_active": false, "kinetic_energy": "Ag 62%, F 17%"}, {"frequency_cm-1": 94, "symmetry": "Bg", "relative_intensity": null, "raman_active": true, "kinetic_energy": "F 64%"}, {"frequency_cm-1": 97, "symmetry": "Bg", "relative_intensity": null, "raman_active": true, "kinetic_energy": "O 46%, S 35%", "motion": "shifts SO₂ groups"}, {"frequency_cm-1": 98, "symmetry": "Bu (⊥ b)", "relative_intensity": 1, "raman_active": false, "kinetic_energy": "F 48%, O 36%"}, {"frequency_cm-1": 99, "symmetry": "Bu (⊥ b)", "relative_intensity": 0, "raman_active": false, "kinetic_energy": "S 41%, O 40%", "motion": "shifts SO₂ groups"}, {"frequency_cm-1": 99, "symmetry": "Au (∥ b)", "relative_intensity": 0, "raman_active": false, "kinetic_energy": "O 54%, F 31%"}, {"frequency_cm-1": 101, "symmetry": "Bg", "relative_intensity": null, "raman_active": true, "kinetic_energy": "O 49%, S 19%", "motion": "shifts SO₂ groups"}, {"frequency_cm-1": 101, "symmetry": "Ag", "relative_intensity": null, "raman_active": true, "kinetic_energy": "F 34%, Ag 31%"}, {"frequency_cm-1": 101, "symmetry": "Bu (⊥ b)", "relative_intensity": 0, "raman_active": false, "kinetic_energy": "F 34%, O 33%, Ag 19%"}, {"frequency_cm-1": 103, "symmetry": "Bg", "relative_intensity": null, "raman_active": true, "kinetic_energy": "F 49%, Ag 31%"}, {"frequency_cm-1": 106, "symmetry": "Au (∥ b)", "relative_intensity": 0, "raman_active": false, "kinetic_energy": "O 33%, F 21%, Ag 18%"}, {"frequency_cm-1": 106, "symmetry": "Ag", "relative_intensity": null, "raman_active": true, "kinetic_energy": "O 62%, F 16%", "motion": "turns SO₂ groups"}, {"frequency_cm-1": 117, "symmetry": "Bu (⊥ b)", "relative_intensity": 1, "raman_active": false, "kinetic_energy": "O 61%, S 21%", "motion": "turns SO₂ groups"}, {"frequency_cm-1": 118, "symmetry": "Bg", "relative_intensity": null, "raman_active": true, "kinetic_energy": "O 47%, F 35%"}, {"frequency_cm-1": 120, "symmetry": "Ag", "relative_intensity": null, "raman_active": true, "kinetic_energy": "F 46%, Ag 23%, O 16%"}, {"frequency_cm-1": 122, "symmetry": "Au (∥ b)", "relative_intensity": 3, "raman_active": false, "kinetic_energy": "F 37%, Ag 24%, O 18%"}, {"frequency_cm-1": 123, "symmetry": "Bu (⊥ b)", "relative_intensity": 5, "raman_active": false, "kinetic_energy": "F 52%, Ag 18%"}, {"frequency_cm-1": 125, "symmetry": "Bg", "relative_intensity": null, "raman_active": true, "kinetic_energy": "F 35%, S 28%, O 22%"}, {"frequency_cm-1": 126, "symmetry": "Ag", "relative_intensity": null, "raman_active": true, "kinetic_energy": "O 83%", "motion": "turns SO₂ groups"}, {"frequency_cm-1": 126, "symmetry": "Au (∥ b)", "relative_intensity": 0, "raman_active": false, "kinetic_energy": "O 85%", "motion": "turns SO₂ groups"}, {"frequency_cm-1": 130, "symmetry": "Bu (⊥ b)", "relative_intensity": 6, "raman_active": false, "kinetic_energy": "O 50%, S 30%"}, {"frequency_cm-1": 130, "symmetry": "Bg", "relative_intensity": null, "raman_active": true, "kinetic_energy": "O 52%, S 22%, F 17%", "motion": "turns SO₂ groups"}, {"frequency_cm-1": 135, "symmetry": "Ag", "relative_intensity": null, "raman_active": true, "kinetic_energy": "S 47%, O 37%", "motion": "turns SO₂ groups"}, {"frequency_cm-1": 135, "symmetry": "Bg", "relative_intensity": null, "raman_active": true, "kinetic_energy": "S 41%, O 41%"}, {"frequency_cm-1": 139, "symmetry": "Bu (⊥ b)", "relative_intensity": 10, "raman_active": false, "kinetic_energy": "O 43%, S 41%", "motion": "turns SO₂ groups"}, {"frequency_cm-1": 142, "symmetry": "Au (∥ b)", "relative_intensity": 0, "raman_active": false, "kinetic_energy": "S 43%, O 34%, F 20%", "motion": "turns SO₂ groups"}, {"frequency_cm-1": 169, "symmetry": "Bu (⊥ b)", "relative_intensity": 0, "raman_active": false, "kinetic_energy": "F 96%", "motion": "bends SbF₆ groups"}, {"frequency_cm-1": 171, "symmetry": "Bg", "relative_intensity": null, "raman_active": true, "kinetic_energy": "F 95%", "motion": "bends SbF₆ groups"}, {"frequency_cm-1": 177, "symmetry": "Au (∥ b)", "relative_intensity": 0, "raman_active": false, "kinetic_energy": "F 98%", "motion": "bends SbF₆ groups"}, {"frequency_cm-1": 177, "symmetry": "Ag", "relative_intensity": null, "raman_active": true, "kinetic_energy": "F 97%", "motion": "bends SbF₆ groups"}, {"frequency_cm-1": 181, "symmetry": "Au (∥ b)", "relative_intensity": 0, "raman_active": false, "kinetic_energy": "F 96%", "motion": "bends SbF₆ groups"}, {"frequency_cm-1": 182, "symmetry": "Ag", "relative_intensity": null, "raman_active": true, "kinetic_energy": "F 93%", "motion": "bends SbF₆ groups"}, {"frequency_cm-1": 188, "symmetry": "Bu (⊥ b)", "relative_intensity": 0, "raman_active": false, "kinetic_energy": "F 98%", "motion": "bends SbF₆ groups"}, {"frequency_cm-1": 190, "symmetry": "Bg", "relative_intensity": null, "raman_active": true, "kinetic_energy": "F 98%", "motion": "bends SbF₆ groups"}, {"frequency_cm-1": 191, "symmetry": "Bg", "relative_intensity": null, "raman_active": true, "kinetic_energy": "F 96%", "motion": "bends SbF₆ groups"}, {"frequency_cm-1": 192, "symmetry": "Bu (⊥ b)", "relative_intensity": 0, "raman_active": false, "kinetic_energy": "F 97%", "motion": "bends SbF₆ groups"}, {"frequency_cm-1": 201, "symmetry": "Au (∥ b)", "relative_intensity": 0, "raman_active": false, "kinetic_energy": "F 97%", "motion": "bends SbF₆ groups"}, {"frequency_cm-1": 205, "symmetry": "Ag", "relative_intensity": null, "raman_active": true, "kinetic_energy": "F 98%", "motion": "bends SbF₆ groups"}, {"frequency_cm-1": 252, "symmetry": "Au (∥ b)", "relative_intensity": 14, "raman_active": false, "kinetic_energy": "F 82%, Sb 17%", "motion": "bends SbF₆ groups"}, {"frequency_cm-1": 253, "symmetry": "Ag", "relative_intensity": null, "raman_active": true, "kinetic_energy": "F 83%, Sb 16%", "motion": "bends SbF₆ groups"}, {"frequency_cm-1": 256, "symmetry": "Bu (⊥ b)", "relative_intensity": 11, "raman_active": false, "kinetic_energy": "F 89%", "motion": "bends SbF₆ groups"}, {"frequency_cm-1": 259, "symmetry": "Bg", "relative_intensity": null, "raman_active": true, "kinetic_energy": "F 91%", "motion": "bends SbF₆ groups"}, {"frequency_cm-1": 265, "symmetry": "Au (∥ b)", "relative_intensity": 6, "raman_active": false, "kinetic_energy": "F 93%", "motion": "bends SbF₆ groups"}, {"frequency_cm-1": 267, "symmetry": "Au (∥ b)", "relative_intensity": 6, "raman_active": false, "kinetic_energy": "F 94%", "motion": "bends SbF₆ groups"}, {"frequency_cm-1": 268, "symmetry": "Ag", "relative_intensity": null, "raman_active": true, "kinetic_energy": "F 98%", "motion": "bends SbF₆ groups"}, {"frequency_cm-1": 269, "symmetry": "Bu (⊥ b)", "relative_intensity": 8, "raman_active": false, "kinetic_energy": "F 79%, Sb 20%", "motion": "bends SbF₆ groups"}, {"frequency_cm-1": 271, "symmetry": "Ag", "relative_intensity": null, "raman_active": true, "kinetic_energy": "F 87%", "motion": "bends SbF₆ groups"}, {"frequency_cm-1": 272, "symmetry": "Bg", "relative_intensity": null, "raman_active": true, "kinetic_energy": "F 92%", "motion": "bends SbF₆ groups"}, {"frequency_cm-1": 273, "symmetry": "Bu (⊥ b)", "relative_intensity": 13, "raman_active": false, "kinetic_energy": "F 86%", "motion": "bends SbF₆ groups"}, {"frequency_cm-1": 275, "symmetry": "Au (∥ b)", "relative_intensity": 2, "raman_active": false, "kinetic_energy": "F 74%, Sb 24%", "motion": "bends SbF₆ groups"}, {"frequency_cm-1": 276, "symmetry": "Bu (⊥ b)", "relative_intensity": 11, "raman_active": false, "kinetic_energy": "F 86%", "motion": "bends SbF₆ groups"}, {"frequency_cm-1": 278, "symmetry": "Ag", "relative_intensity": null, "raman_active": true, "kinetic_energy": "F 83%", "motion": "bends SbF₆ groups"}, {"frequency_cm-1": 279, "symmetry": "Bu (⊥ b)", "relative_intensity": 18, "raman_active": false, "kinetic_energy": "F 87%", "motion": "bends SbF₆ groups"}, {"frequency_cm-1": 280, "symmetry": "Bg", "relative_intensity": null, "raman_active": true, "kinetic_energy": "F 75%, Sb 22%", "motion": "bends SbF₆ groups"}, {"frequency_cm-1": 281, "symmetry": "Ag", "relative_intensity": null, "raman_active": true, "kinetic_energy": "F 88%", "motion": "bends SbF₆ groups"}, {"frequency_cm-1": 282, "symmetry": "Bg", "relative_intensity": null, "raman_active": true, "kinetic_energy": "F 93%", "motion": "bends SbF₆ groups"}, {"frequency_cm-1": 287, "symmetry": "Ag", "relative_intensity": null, "raman_active": true, "kinetic_energy": "F 81%, Sb 19%", "motion": "bends SbF₆ groups"}, {"frequency_cm-1": 288, "symmetry": "Bg", "relative_intensity": null, "raman_active": true, "kinetic_energy": "F 88%", "motion": "bends SbF₆ groups"}, {"frequency_cm-1": 288, "symmetry": "Au (∥ b)", "relative_intensity": 0, "raman_active": false, "kinetic_energy": "F 95%", "motion": "bends SbF₆ groups"}, {"frequency_cm-1": 289, "symmetry": "Bu (⊥ b)", "relative_intensity": 2, "raman_active": false, "kinetic_energy": "F 91%", "motion": "bends SbF₆ groups"}, {"frequency_cm-1": 292, "symmetry": "Bg", "relative_intensity": null, "raman_active": true, "kinetic_energy": "F 82%, Sb 16%", "motion": "bends SbF₆ groups"}, {"frequency_cm-1": 293, "symmetry": "Au (∥ b)", "relative_intensity": 0, "raman_active": false, "kinetic_energy": "F 83%, Sb 16%", "motion": "bends SbF₆ groups"}, {"frequency_cm-1": 519, "symmetry": "Ag", "relative_intensity": null, "raman_active": true, "kinetic_energy": "O 72%, S 27%", "motion": "bends SO₂ groups"}, {"frequency_cm-1": 519, "symmetry": "Au (∥ b)", "relative_intensity": 13, "raman_active": false, "kinetic_energy": "O 73%, S 27%", "motion": "bends SO₂ groups"}, {"frequency_cm-1": 527, "symmetry": "Bu (⊥ b)", "relative_intensity": 0, "raman_active": false, "kinetic_energy": "O 70%, S 25%", "motion": "bends SO₂ groups"}, {"frequency_cm-1": 527, "symmetry": "Bg", "relative_intensity": null, "raman_active": true, "kinetic_energy": "O 72%, S 26%", "motion": "bends SO₂ groups"}, {"frequency_cm-1": 542, "symmetry": "Au (∥ b)", "relative_intensity": 0, "raman_active": false, "kinetic_energy": "F 100%", "motion": "stretches Sb–F antisymmetrically"}, {"frequency_cm-1": 543, "symmetry": "Bg", "relative_intensity": null, "raman_active": true, "kinetic_energy": "F 100%", "motion": "stretches Sb–F antisymmetrically"}, {"frequency_cm-1": 546, "symmetry": "Ag", "relative_intensity": null, "raman_active": true, "kinetic_energy": "F 99%", "motion": "stretches Sb–F antisymmetrically"}, {"frequency_cm-1": 549, "symmetry": "Bg", "relative_intensity": null, "raman_active": true, "kinetic_energy": "F 99%", "motion": "stretches Sb–F antisymmetrically"}, {"frequency_cm-1": 554, "symmetry": "Au (∥ b)", "relative_intensity": 0, "raman_active": false, "kinetic_energy": "F 100%", "motion": "stretches Sb–F antisymmetrically"}, {"frequency_cm-1": 555, "symmetry": "Bu (⊥ b)", "relative_intensity": 0, "raman_active": false, "kinetic_energy": "F 100%", "motion": "stretches Sb–F antisymmetrically"}, {"frequency_cm-1": 556, "symmetry": "Ag", "relative_intensity": null, "raman_active": true, "kinetic_energy": "F 100%", "motion": "stretches Sb–F antisymmetrically"}, {"frequency_cm-1": 572, "symmetry": "Bu (⊥ b)", "relative_intensity": 0, "raman_active": false, "kinetic_energy": "F 95%", "motion": "stretches Sb–F antisymmetrically"}, {"frequency_cm-1": 611, "symmetry": "Au (∥ b)", "relative_intensity": 4, "raman_active": false, "kinetic_energy": "F 99%", "motion": "stretches Sb–F symmetrically"}, {"frequency_cm-1": 612, "symmetry": "Bu (⊥ b)", "relative_intensity": 1, "raman_active": false, "kinetic_energy": "F 99%", "motion": "stretches Sb–F symmetrically"}, {"frequency_cm-1": 613, "symmetry": "Bg", "relative_intensity": null, "raman_active": true, "kinetic_energy": "F 100%", "motion": "stretches Sb–F symmetrically"}, {"frequency_cm-1": 614, "symmetry": "Ag", "relative_intensity": null, "raman_active": true, "kinetic_energy": "F 99%", "motion": "stretches Sb–F symmetrically"}, {"frequency_cm-1": 617, "symmetry": "Bu (⊥ b)", "relative_intensity": 78, "raman_active": false, "kinetic_energy": "F 78%, Sb 22%", "motion": "stretches Sb–F antisymmetrically"}, {"frequency_cm-1": 619, "symmetry": "Ag", "relative_intensity": null, "raman_active": true, "kinetic_energy": "F 78%, Sb 22%", "motion": "stretches Sb–F antisymmetrically"}, {"frequency_cm-1": 623, "symmetry": "Au (∥ b)", "relative_intensity": 75, "raman_active": false, "kinetic_energy": "F 80%, Sb 20%", "motion": "stretches Sb–F antisymmetrically"}, {"frequency_cm-1": 624, "symmetry": "Ag", "relative_intensity": null, "raman_active": true, "kinetic_energy": "F 79%, Sb 21%", "motion": "stretches Sb–F antisymmetrically"}, {"frequency_cm-1": 626, "symmetry": "Bu (⊥ b)", "relative_intensity": 72, "raman_active": false, "kinetic_energy": "F 78%, Sb 22%", "motion": "stretches Sb–F antisymmetrically"}, {"frequency_cm-1": 628, "symmetry": "Au (∥ b)", "relative_intensity": 0, "raman_active": false, "kinetic_energy": "F 78%, Sb 22%", "motion": "stretches Sb–F antisymmetrically"}, {"frequency_cm-1": 628, "symmetry": "Ag", "relative_intensity": null, "raman_active": true, "kinetic_energy": "F 79%, Sb 21%", "motion": "stretches Sb–F antisymmetrically"}, {"frequency_cm-1": 630, "symmetry": "Bu (⊥ b)", "relative_intensity": 4, "raman_active": false, "kinetic_energy": "F 78%, Sb 22%", "motion": "stretches Sb–F antisymmetrically"}, {"frequency_cm-1": 634, "symmetry": "Bg", "relative_intensity": null, "raman_active": true, "kinetic_energy": "F 77%, Sb 23%", "motion": "stretches Sb–F antisymmetrically"}, {"frequency_cm-1": 635, "symmetry": "Bg", "relative_intensity": null, "raman_active": true, "kinetic_energy": "F 77%, Sb 23%", "motion": "stretches Sb–F antisymmetrically"}, {"frequency_cm-1": 645, "symmetry": "Au (∥ b)", "relative_intensity": 0, "raman_active": false, "kinetic_energy": "F 77%, Sb 23%", "motion": "stretches Sb–F antisymmetrically"}, {"frequency_cm-1": 646, "symmetry": "Bg", "relative_intensity": null, "raman_active": true, "kinetic_energy": "F 76%, Sb 22%", "motion": "stretches Sb–F antisymmetrically"}, {"frequency_cm-1": 1147, "symmetry": "Ag", "relative_intensity": null, "raman_active": true, "kinetic_energy": "O 78%, S 22%", "motion": "stretches S–O symmetrically"}, {"frequency_cm-1": 1147, "symmetry": "Au (∥ b)", "relative_intensity": 16, "raman_active": false, "kinetic_energy": "O 78%, S 22%", "motion": "stretches S–O symmetrically"}, {"frequency_cm-1": 1152, "symmetry": "Bu (⊥ b)", "relative_intensity": 4, "raman_active": false, "kinetic_energy": "O 77%, S 23%", "motion": "stretches S–O symmetrically"}, {"frequency_cm-1": 1152, "symmetry": "Bg", "relative_intensity": null, "raman_active": true, "kinetic_energy": "O 77%, S 23%", "motion": "stretches S–O symmetrically"}, {"frequency_cm-1": 1294, "symmetry": "Au (∥ b)", "relative_intensity": 31, "raman_active": false, "kinetic_energy": "O 57%, S 43%", "motion": "stretches S–O antisymmetrically"}, {"frequency_cm-1": 1296, "symmetry": "Ag", "relative_intensity": null, "raman_active": true, "kinetic_energy": "O 57%, S 43%", "motion": "stretches S–O antisymmetrically"}, {"frequency_cm-1": 1313, "symmetry": "Bu (⊥ b)", "relative_intensity": 100, "raman_active": false, "kinetic_energy": "O 58%, S 42%", "motion": "stretches S–O antisymmetrically"}, {"frequency_cm-1": 1326, "symmetry": "Bg", "relative_intensity": null, "raman_active": true, "kinetic_energy": "O 57%, S 42%", "motion": "stretches S–O antisymmetrically"}]}, "ground_state": {"method": "r²SCAN", "program": "dft", "energy_above_hull_meV_per_atom": 1, "magnetic_order": "none"}, "notes_on_the_results": {"notes": ["The Born charges, as means over directions and each element's atoms, are 1.42 for Ag, 4.18 for Sb, 1.70 for S, −0.83 for O and −0.94 for F. A line's dipole needn't follow from the mean Born charges, since their principal values run from 0.98 to 2.64 for S, from −1.71 to −0.29 for O and from −1.45 to −0.61 for F.", "The remaining notes are on the crystal's structure and ground state.", "The ground state's band edges weren't searched for again with spin–orbit coupling, so its gap with that may be too wide."]}, "run_times": {"this_property": ["r²SCAN DFPT Γ-point phonons, permittivity and Born charges with their ground state (44 atoms, 24 k-points, further k-points of its own for the field's response): 3.3 min on 16 vCPUs (AMD EPYC)."]}}